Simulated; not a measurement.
{"film": "amorphous In–Ga–Zn oxide (In:Ga:Zn = 1:4:1)", "defect": "an oxygen vacancy", "method": "Plane-wave PAW DFT in VASP 6.6.1, with the potentials In_d, Ga_d_GW, Zn, O and H, at 450 eV, in a periodic amorphous cell of about 72 metal atoms, made self-consistent at the one k-point (¼, ¼, ¼). Each run begins with a rough one in PBEsol, which in a charged cell gives a BRMIX warning, as it starts from neutral atoms. Every run is a single point at a structure that r²SCAN relaxed in our DFT code, in a cell that a learned potential had quenched. A defect's structure is a minimum from a search about one site. It needn't be the lowest there, nor its charge the stable one. The cell has one defect for about 100 O, and a uniform background cancels any charge. Its O are matched to the perfect film's by the least movement, which also names any vacant site, and a distance from the defect is from the nearest of that site and its H. r²SCAN and LAK are meta-GGAs, and HSE06 is a screened hybrid. A quadrupole coupling, as NMR sees it, is C_Q = eQV_zz/h, where V_zz is the largest principal value in size of the electric field gradient at the nucleus, with the atoms at rest and no spin. η is that tensor's asymmetry, from 0 to 1, and near 1 the sign of C_Q means little. Q is 2.85783 for ²H, −25.58 for ¹⁷O, 772 for ¹¹⁵In, 107 for ⁷¹Ga and 122 for ⁶⁷Zn, in mb (Pyykkö, Mol. Phys. 116, 1328, 2018), the last good to 8%. The cores are frozen, so their polarisation is left out. The atoms described are any H, any hydroxyl's O, the nearest metal to any H on metal and, where electrons are trapped, the nearby metal or pair of metals whose spheres gain most s electrons in r²SCAN. Beside an H, those must also match the metals that hold the electrons in our DFT code. If that leaves no O or no metal, the most changed one is added, which is that within 4 Å whose 1s level the defect moves most, up or down. In, Ga and Zn count as bonded to O within 2.65, 2.35 and 2.5 Å, and to H within 2.45, 2.2 and 2.25, and H to O within 1.3.", "film's_making": "The film is modelled by 8 cubic, periodic and stoichiometric cells of 174 atoms, with no surface and no hydrogen of their own. A learned potential cooled each from a melt, at 10 K/ps from 1,900 to 700 K, at no pressure. r²SCAN relaxed the cells to zero pressure, though a cube keeps a shear stress of about 1 GPa, and aged them: it put a vacancy (neutral, and +2) or a proton at each O, or a hydride beside each metal atom, relaxed, undid that and relaxed again, and kept any form that was over 0.04 eV lower with no O–O or metal–metal bond. A wider search can still find lower ones. A sputtered or ALD film isn't made so, and its structure may differ.", "known_errors": "Against PySCF's r²SCAN with all electrons in 11 small molecules, the gradients at In, Ga and Zn were on average 10 to 12% too small with the usual potentials, and 2 to 4% with semicore ones, which free the next s and p shells. With either they were about 4% too small at O, and 3% too large at H. In four cells of amorphous InGaZnO₄, semicore potentials raised In's by 10%, Ga's by 9% and Zn's by 4%. No value here is corrected for that. In five defects' cells with the usual potentials, a cutoff of 600 eV or four k-points moved an element's in r²SCAN by under 1% on average. No larger cell was tried, and no second code has repeated a film.", "lab_check": "Against seven measured couplings of Zn, Ga and O in crystalline oxides and hydroxides, r²SCAN's median miss was 20%, which misses our bar of 15%, LAK's 20% and HSE06's 18%. r²SCAN's were 20 to 26% too small at three Ga, 43% at the one Zn, and up to 17% too large at three O. With semicore potentials, which we tried afterwards, its median miss was 18%. We found none at In or H, or in a film.", "series": "Quadrupole couplings: oxygen vacancies in amorphous In–Ga–Zn oxide (In:Ga:Zn = 1:4:1)", "cell": {"name": "cell 7, site 170", "atoms_with_no_defect": "In12 Ga48 Zn12 O102", "side_Å": 12.89, "film's_density_g/cm³": 5.53}, "charge": "+2", "metals_about_the_vacant_site_in_the_perfect_film": "Ga2Zn", "atoms_within_4_Å_of_the_defect_or_described_below,_by_their_numbers_in_this_cell,_xyz_in_Å": "the vacant site: 0.00 0.00 0.00; O 103: 1.23 -1.45 -0.48; Zn 67: -0.15 -1.77 0.88; Ga 27: 2.10 0.15 -1.05; O 158: 1.30 -1.03 2.08; O 155: -1.13 2.24 -0.98; O 79: -2.76 0.18 -0.46; Ga 22: -2.33 1.82 0.34; O 149: -1.52 -2.50 -0.57; O 148: 1.38 0.71 -2.65; O 87: 2.52 1.92 -0.55; O 116: -1.67 1.97 2.01; Zn 68: -1.10 1.70 -2.87; In 7: 2.93 -1.87 1.05; Zn 66: -3.30 -1.53 -0.07; O 108: -1.07 -2.89 2.13; O 115: 3.68 -0.63 -0.48; O 130: 0.27 -2.28 -3.08; O 160: -1.04 -0.54 3.71; Zn 60: -0.22 3.35 2.05; In 8: 1.77 -3.01 -1.86; Ga 49: -1.35 -2.82 -2.45", "nuclei": [{"nucleus": "¹⁷O of atom 115", "is": "the most changed O within 4 Å", "neighbours_(and_how_many_O_each_metal_has)": "Ga at 1.85 Å (4 O), Ga at 1.90 Å (5 O), In at 2.12 Å (6 O)", "from_the_defect_Å": 3.77, "in_the_perfect_film": "Ga at 1.88 Å (4 O), Ga at 1.95 Å (4 O), In at 2.19 Å (6 O), In at 2.58 Å (6 O)", "moved_from_there_Å": 0.86, "in_the_perfect_film_in_r²SCAN": {"C_Q_MHz": 4.57, "η": 0.73}, "C_Q_MHz": {"r²SCAN": 4.99, "LAK": 4.72, "HSE06": 5.16}, "η": {"r²SCAN": 0.37, "LAK": 0.38, "HSE06": 0.35}}, {"nucleus": "⁶⁷Zn of atom 67", "is": "the most changed metal within 4 Å", "neighbours": "O at 1.91, 1.97, 2.02 and 2.13 Å; nearest metal In at 3.09 Å", "from_the_defect_Å": 1.99, "in_the_perfect_film": "O at 1.95, 2.02, 2.04, 2.09 and 2.10 Å; nearest metal In at 3.00 Å", "moved_from_there_Å": 0.09, "in_the_perfect_film_in_r²SCAN": {"C_Q_MHz": 14.9, "η": 0.54}, "C_Q_MHz": {"r²SCAN": 50.5, "LAK": 51.5, "HSE06": 50.3}, "η": {"r²SCAN": 0.29, "LAK": 0.29, "HSE06": 0.32}}], "other_atoms_within_4_Å": {"columns": "the atom (and its neighbours), its distance from the defect in Å, C_Q in MHz in the perfect film in r²SCAN, the same here in r²SCAN, LAK and HSE06, and η here in r²SCAN", "rows": ["O 103 (In2GaZn) 1.97 3.19 3.90 3.77 3.93 0.82", "Ga 27 (4 O) 2.35 14.5 34.2 34.1 35.4 0.35", "O 158 (InGaZn) 2.66 -5.66 4.55 4.19 4.74 0.83", "O 155 (Ga2Zn, was Ga3Zn) 2.70 -2.39 4.81 4.52 4.95 0.59", "O 79 (Ga2Zn) 2.80 4.25 4.93 4.56 5.12 0.24", "Ga 22 (4 O) 2.97 16.1 19.8 19.8 20.6 0.98", "O 149 (Ga2Zn2) 2.98 3.08 3.19 3.08 3.30 0.81", "O 148 (In2Ga, was In2GaZn) 3.07 2.43 4.12 3.78 4.39 0.11", "O 87 (InGa2) 3.21 5.35 4.95 4.61 5.16 0.56", "O 116 (Ga2Zn) 3.28 6.29 6.27 5.80 6.47 0.66", "Zn 68 (4 O, was 5 O) 3.51 21.9 32.7 33.2 32.9 0.61", "In 7 (6 O) 3.64 108 -126 -125 -131 0.87", "Zn 66 (4 O) 3.64 40.1 40.0 40.6 40.3 0.47", "O 108 (GaZn2) 3.75 3.55 4.55 4.32 4.69 0.52", "O 130 (In2Ga) 3.85 5.50 5.62 5.19 5.87 0.64", "O 160 (Ga2Zn) 3.89 5.77 5.76 5.36 5.95 0.50", "Zn 60 (4 O) 3.94 -16.5 -19.4 -19.6 -20.1 0.30", "In 8 (5 O, was 6 O) 3.96 -217 170 166 176 0.18", "Ga 49 (4 O) 3.97 22.1 23.8 23.8 24.7 0.24"]}, "run_times": ["r²SCAN ground state, with core levels and field gradients, in VASP, 2 runs (173 to 174 atoms): 835 to 881 s each on 16 vCPUs (AMD EPYC).", "LAK ground state, with core levels and field gradients, in VASP (173 atoms): 1,167 s on 16 vCPUs (Intel Xeon).", "HSE06 ground state, with core levels and field gradients, in VASP (173 atoms): 3,561 s on 16 vCPUs (AMD EPYC)."]}